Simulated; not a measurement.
{"formula": "CuNi2SbO6", "space_group": "R3", "property": "magnetic ground state among collinear orders", "method": {"name": "r²SCAN+U (U = 2.4 eV on Ni)", "program": "dft", "known_error": "On oxides and halides with a U in our tests, it told rightly whether a magnet has a net moment or is an antiferromagnet in 158 of 184, missed measured ordered moments by 0.3 μB on average, and gave an order to 10 of 11 that really have none. Its competing phases and elements may have used one too. Put on one zero, their energies agreed within 0.13 meV per atom in nine of ten, but about one magnetic run in fifty ended in another state."}, "notes": ["The moments are spins alone, and a site's is that within a sphere whose radius is about 0.4 of its atom's shortest bond.", "A label such as Ni1 counts that element's sites, in the structure's order.", "The values with spin–orbit coupling rest on a further run, with no atom moved and the spins started along c. All the others leave it out.", "r²SCAN binds monovalent Cu in oxides too weakly against divalent Cu and the metal, by about 0.1 eV for each Cu atom in our test against measurement. So it makes Cu₂O unstable against CuO and Cu, though the real one is stable."], "caution": "Some of these results are doubtful; see the notes after them.", "structure": {"cell": {"a": 5.094, "c": 13.727}, "sites": [["Cu", "3a", 0, 0, 0], ["Ni", "3a", 0, 0, 0.2012], ["Ni", "3a", 0, 0, 0.705], ["Sb", "3a", 0, 0, 0.5021], ["O", "9b", 0.0092, 0.7012, 0.5994], ["O", "9b", 0.0135, 0.311, 0.101]], "relaxed_in": "r²SCAN+U (U = 2.4 eV on Ni)", "starting_structure": "a calculated one from the Alexandria database"}, "values": {"magnetic_order": "antiferromagnetic", "kind_of_order_is_decided_in_this_method": true, "net_moment_μB_per_formula_unit": 0.0, "site_moments_μB": {"Cu": [0.96, -0.96], "Ni1": [1.61, -1.61], "Ni2": [1.68, -1.68], "O2": [0.17, -0.17], "O1": [0.16, -0.16]}, "with_spin_orbit": {"sizes_of_spin_moments_μB": {"Cu": 0.96, "Ni": 1.65, "O": 0.16}}, "without_it_on_the_same_k_points": {"sizes_of_spin_moments_μB": {"Cu": 0.96, "Ni": 1.65, "O": 0.16}}, "list_of_orders": [{"order": "the ground state's order (spins opposed in none of the Cu–Ni1 pairs at 2.78 Å, none of the Cu–Ni2 pairs at 2.99 Å and all of the Cu–Ni1 pairs at 3.44 Å)", "energy_meV_per_magnetic_atom": -34}, {"order": "spins opposed in all of the Cu–Ni1 pairs at 2.78 Å, none of the Cu–Ni2 pairs at 2.99 Å and all of the Cu–Ni1 pairs at 3.44 Å", "energy_meV_per_magnetic_atom": -31}, {"order": "spins opposed in none of the Cu–Ni1 pairs at 2.78 Å, 1/3 of the Cu–Ni2 pairs at 2.99 Å and 1/3 of the Cu–Ni1 pairs at 3.44 Å", "energy_meV_per_magnetic_atom": -25}, {"order": "Cu opposed to Ni (spins opposed in all of the Cu–Ni1 pairs at 2.78 Å, all of the Cu–Ni2 pairs at 2.99 Å and all of the Cu–Ni1 pairs at 3.44 Å)", "energy_meV_per_magnetic_atom": -19.6}, {"order": "parallel spins", "energy_meV_per_magnetic_atom": 0}]}, "ground_state": {"method": "r²SCAN+U", "program": "dft", "energy_above_hull_meV_per_atom": 52}, "notes_on_the_results": {"notes": ["By their coarse meshes of k-points, the list's energies can be several meV off.", "The crystal's relaxation began in space group P1 with 10 atoms in the primitive cell, and ended within 0.03 Å of the higher symmetry of space group R3.", "Spins are parallel out to 2.99 Å, and opposed in all of the Cu–Ni1 pairs at 3.46 Å and in none of the Ni1–Ni2 pairs at 3.69 Å. The spins form (001) layers 2.1 to 2.5 Å apart, two up and two down.", "This is the lowest state found from 23 collinear starts. The list's distances and energies, per Cu or Ni atom, are from rougher runs with fewer k-points, on the structure relaxed from parallel spins. With the two compared states relaxed and with the full k-points, this state lies 36 meV per Cu or Ni atom below parallel spins. The list leaves out further states, from −25 up.", "The crystal has moments on Cu, which has no U, and in our tests on such compounds the gap in r²SCAN+U was typically a third of HSE06's."]}}